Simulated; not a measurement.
{"title": "On α-cristobalite SiO₂(101) with 4.9 F per nm², Ga(NMe₂)₃ hands one NMe₂ to one Si atom, and leaves with one of the surface's halogen atoms", "sort": "barrier of a ligand exchange", "process": "A model of a step in thermal atomic layer etching. Materials and reagents are varied systematically, so this pair needn't be a known or workable etch.", "equation": "F* + Ga(NMe₂)₃ → NMe₂* + GaF(NMe₂)₂", "notation": "A star marks what is bound to the surface. Each gas is the one written molecule, though some would condense or form dimers, as those of Al and Ga do strongly. NMe₂ is dimethylamide.", "surface": "α-cristobalite SiO₂(101) with 4.9 F per nm². The reacting atom is one of the top Si atoms, chosen for its bonds to F. It starts with 3 O and 1 F as neighbours, of which 1 F is terminal. Only paths that hand the ligand to that atom were searched.", "series": [{"series": "On fluorides and fluorinated surfaces, Ga(NMe₂)₃ hands one NMe₂ to a metal atom, and leaves with one of the surface's halogen atoms", "what_changes": "the surface", "here": "α-cristobalite SiO₂(101) with 4.9 F per nm²"}, {"series": "On α-cristobalite SiO₂(101) with 4.9 F per nm², a reagent hands one NMe₂ to one Si atom, and leaves with one of the surface's halogen atoms", "what_changes": "the reagent", "here": "Ga(NMe₂)₃"}, {"series": "On α-cristobalite SiO₂(101) with 4.9 F per nm², M(NMe₂)₃ hands one NMe₂ to one Si atom, and leaves with one of the surface's halogen atoms", "what_changes": "the central atom M", "here": "Ga"}, {"series": "On α-cristobalite SiO₂(101) with 4.9 F per nm², GaL₃ hands one L to one Si atom, and leaves with one of the surface's halogen atoms", "what_changes": "the ligand L", "here": "NMe₂"}], "method": {"slab": "The slab was cut from the bulk crystal, with two sheets of tetrahedra. Its lowest layers are held at the bulk's places, and their cut bonds are capped with H. Its top was annealed with the learned potential PET-MAD-S 1.6, and r²SCAN+rVV10 then chose among several forms. For this record DFT relaxed all but the 40 held atoms of the slab's 104 (Si₃₂H₈O₅₆F₈), in a periodic cell of 12.86 by 12.86 Å at 99° (1.63 nm²) that is 27.5 Å high.", "dft": "Plane-wave PAW DFT, with a cutoff of 570 eV (around which the plane waves fade out), the Γ point alone, Gaussian smearing of 0.02 eV and a dipole correction. Each gas is one molecule in a box, at the same cutoff. Structures were converged on r²SCAN+rVV10's own forces, to 0.03 eV/Å unless a doubt says otherwise, by our optimiser, in which a learned potential only chooses the next point. Each energy is then a single point with a search for lower electronic states, magnetic ones included. The values in HSE06-D3(BJ), rev-vdW-DF2, RPBE and ωB97M-V are such single points on r²SCAN+rVV10's structures, and not those methods' own minima or saddles. RPBE has no dispersion term, so can put a state that dispersion binds, as it does a large adsorbed molecule, far too high.", "search": "Paths were searched with the potential PET-MAD (PET-MAD-S 1.6, learned from r²SCAN without spin), with D3(BJ) added. From 3 choices of reacting atoms it relaxed 289 poses with the bonds half made, tried to climb from 53 of them to saddles, and drove the bonds from 20 other starts, and found 18 paths, repeats included. 5 of the lowest paths were then tried in DFT. The record gives one that runs downhill from the gas if there is one, and otherwise the lowest, preferring those without side reactions. Each saddle has a negative curvature in DFT, and was followed down on both sides. A lower path, or another reaction altogether, may exist. Any barrier between the gas and the path's start wasn't searched for in DFT. Where a path's products lie above its saddle, it was ranked mostly by their energy in the potential. The potential also searched for deeper bound states, from about 30 starts in which the ligand had already passed. In r²SCAN+rVV10, none had a rise to the products over 0.1 eV above the path's largest.", "zero_point_terms": "They are harmonic, from the vibrations of 17 atoms at and around the reacting bonds, with all the others held. None is given for a value whose free molecule isn't wholly among those atoms.", "warnings": "The optimiser's points go through the program's interface for dynamics, which can warn of a trajectory's energy whenever the search jumps to an unrelated structure. A real change of electronic state at a given structure shows against its single point, and is then listed as a doubt."}, "known_errors": ["This sort missed our check against the temperatures at which chlorosilanes begin to exchange Cl for F on fluoride powders, which tests only an order. Over 14 cases, the path's highest point over the free reagent in r²SCAN+rVV10 put 16 of 22 like pairs (73%) in the measured order, where the mark was 75% and chance gives 50%. No other reagent or sort of surface was tested. Si(CH₃)₄, which doesn't react, lay above SiCl₄ on 5 of the 5 fluorides that have both values, where the mark was 5 of 6. No single step's measured barrier was found.", "A search with twice the effort and another seed led DFT to a highest saddle or a product over 0.1 eV lower in 8 of 28 repeated cases (by up to 1.19 eV), and to another sort of outcome in 3. On bare oxides alone, it found a lower one in 4 of 7. A finer k-mesh changed 14 cases' energies by 0.003 eV on average (0.4% of their mean size), and by at most 0.01.", "Molecules and crystals passed our check of the changes between like cases, against measured or tabulated enthalpies, which include the vibrations that these energies lack. r²SCAN+rVV10's mean errors, with their shares of the enthalpies' mean size, were 0.17 eV (5%) for 19 sublimations of halides, 0.10 eV (9%) for 13 gaseous dimers and adducts, 0.31 eV (33%) for 9 gas reactions that each exchange two to four F for Cl (half of it from InF₃ alone) and 0.33 eV (35%) for 4 reactions that form gaseous acetylacetonates. In the first two groups its values mostly lie above the enthalpies. On r²SCAN+rVV10's structures the four shares were 4, 8, 50 and 52% in HSE06-D3(BJ); 11, 10, 39 and 46% in rev-vdW-DF2; 43, 42, 41 and 53% in RPBE; 4, 5, 35 and 24% in ωB97M-V.", "Energies are electronic ones, extrapolated to no smearing, with no zero-point, thermal or entropy terms and no spin–orbit coupling. They hold for this slab and coverage, and the slab's size wasn't varied for this case."], "doubts": ["Some of these results are doubtful; see the notes after them."], "reacting_bonds": {"site_and_mechanism": "Ga goes to a terminal F of the same Si atom", "bonds_to_form": ["N106–Si82", "Ga105–F102"], "bonds_to_break": ["Ga105–N106"], "bonds_free_to_break_or_stay": ["F102–Si82"]}, "outcome": "Two saddles were found on the path. The step's largest rise is from the path's end to the products apart.", "values": [{"quantity": "barrier", "definition": "The energy of saddle 2 less that of intermediate 1. It's the path's largest rise from a minimum to a later saddle. Each method takes its own largest such value, among the sound states that it calculated, so in RPBE it's from the path's start to saddle 2.", "eV": {"r²SCAN+rVV10": 0.39, "HSE06-D3(BJ)": 0.34, "rev-vdW-DF2": 0.35, "RPBE": 0.57, "ωB97M-V": 0.36}, "agreement": "The slab's 4 methods with dispersion span 0.05 eV, or 13% of r²SCAN+rVV10's value.", "zero_point_term_to_add_eV": {"r²SCAN+rVV10": -0.03}}, {"quantity": "saddle's energy from the gas", "definition": "The energy of saddle 2 less that of the reactants apart. It's negative where the saddle lies below the gas's level.", "eV": {"r²SCAN+rVV10": -0.3, "HSE06-D3(BJ)": -0.27, "rev-vdW-DF2": -0.14, "RPBE": 0.99, "ωB97M-V": -0.36}, "agreement": "The slab's 4 methods with dispersion agree on the sign, and span 0.22 eV, or 73% of r²SCAN+rVV10's value. RPBE, without dispersion, has the opposite sign to r²SCAN+rVV10."}, {"quantity": "reverse barrier", "definition": "The energy of saddle 2 less that of the path's end. It's the largest such rise on the way back from the path's end.", "eV": {"r²SCAN+rVV10": 0.43, "HSE06-D3(BJ)": 0.53, "rev-vdW-DF2": 0.48, "RPBE": 0.55, "ωB97M-V": 0.45}, "agreement": "The slab's 4 methods with dispersion span 0.10 eV, or 23% of r²SCAN+rVV10's value.", "zero_point_term_to_add_eV": {"r²SCAN+rVV10": 0.01}}, {"quantity": "largest rise", "definition": "Each method's own largest rise from one state to a later one, between the reactants and the products, among the states that it calculated. In r²SCAN+rVV10 it's from the path's end to the products apart.", "eV": {"r²SCAN+rVV10": 0.69, "HSE06-D3(BJ)": 0.68, "rev-vdW-DF2": 0.54, "RPBE": 0.99, "ωB97M-V": 0.71}, "agreement": "The slab's 4 methods with dispersion span 0.17 eV, or 25% of r²SCAN+rVV10's value."}, {"quantity": "adsorption energy", "definition": "The energy of intermediate 1 less that of the reactants apart. It's negative where the gas binds. That state is a chemically bound adduct, with Ga105–F102 formed. Only places near the reacting sites were searched.", "eV": {"r²SCAN+rVV10": -0.69, "HSE06-D3(BJ)": -0.61, "rev-vdW-DF2": -0.49, "RPBE": 0.93, "ωB97M-V": -0.72}, "agreement": "The slab's 4 methods with dispersion agree on the sign, and span 0.23 eV, or 33% of r²SCAN+rVV10's value. RPBE, without dispersion, has the opposite sign to r²SCAN+rVV10."}, {"quantity": "reaction energy", "definition": "The energy of the products apart less that of the reactants apart. It's negative where the step releases energy. The surface after was relaxed from this path's end, and may not be in its lowest form.", "eV": {"r²SCAN+rVV10": -0.04, "HSE06-D3(BJ)": -0.11, "rev-vdW-DF2": -0.08, "RPBE": 0.09, "ωB97M-V": -0.1}, "agreement": "The slab's 4 methods with dispersion agree on the sign, and span 0.07 eV. RPBE, without dispersion, has the opposite sign to r²SCAN+rVV10."}, {"quantity": "reaction energy before anything leaves", "definition": "The energy of the path's end less that of the reactants apart.", "eV": {"r²SCAN+rVV10": -0.73, "HSE06-D3(BJ)": -0.8, "rev-vdW-DF2": -0.62, "RPBE": 0.43, "ωB97M-V": -0.81}, "agreement": "The slab's 4 methods with dispersion agree on the sign, and span 0.19 eV, or 26% of r²SCAN+rVV10's value. RPBE, without dispersion, has the opposite sign to r²SCAN+rVV10."}, {"quantity": "desorption energy of what leaves", "definition": "The energy of the products apart less that of the path's end. It includes the surface's relaxation afterwards, and no barrier to it was searched for.", "eV": {"r²SCAN+rVV10": 0.69, "HSE06-D3(BJ)": 0.68, "rev-vdW-DF2": 0.54, "RPBE": -0.35, "ωB97M-V": 0.71}, "agreement": "The slab's 4 methods with dispersion agree on the sign, and span 0.17 eV, or 25% of r²SCAN+rVV10's value. RPBE, without dispersion, has the opposite sign to r²SCAN+rVV10."}], "notes": ["Where two minima follow each other on the path, the saddle between them wasn't located. They can differ in conformation or in bonding.", "No rate is given, since the barrier or the vibrations that were calculated don't support one."], "states": {"about": "All of these are r²SCAN+rVV10's, unless a key names another method. An atom's number is its place in the cell, and a bonded neighbour is any atom within about 1.3 times the sum of the covalent radii, which at a saddle can be a mere contact. Energies count from the surface before the step, with any arriving gas far away. An imaginary wavenumber is from DFT's curvature along a direction that the optimiser's model gave, so its size is a lower limit. A slab's gap and edges are those of the whole thin slab at its k-points, surface states and underside included, so they aren't the material's own. Where a molecule has no bound empty level, its LUMO is a state of its box. The dipole is the whole cell's, and is positive where its positive end is on top.", "in_order": [{"state": "the surface before the step", "is": "a minimum", "lengths_Å": {"F102–Si82": 1.57}, "bonded_neighbours_Å": {"Si82": "F102 1.57, O86 1.61, O80 1.61, O58 1.62", "F102": "Si82 1.57"}, "bader_charges_e": {"Si82": 3.37, "F102": -0.86}, "gap_eV": {"r²SCAN+rVV10": 7.07, "HSE06-D3(BJ)": 8.23}, "band_edges_from_the_vacuum_eV": {"r²SCAN+rVV10": {"highest_filled": -9.39, "lowest_empty": -2.32}, "HSE06-D3(BJ)": {"highest_filled": -10.29, "lowest_empty": -2.06}}, "dipole_e_Å": -1.07}, {"state": "the arriving gas", "is": "a molecule of GaC₆H₁₈N₃", "lengths_Å": {"Ga105–N106": 1.81}, "bonded_neighbours_Å": {"Ga105": "N106 1.81, N115 1.81, N124 1.81", "N106": "C108 1.44, C107 1.44, Ga105 1.81"}, "bader_charges_e": {"Ga105": 1.65, "N106": -1.27}, "homo_lumo_gap_eV": {"r²SCAN+rVV10": 4.29, "HSE06-D3(BJ)": 4.8}}, {"state": "the path's start", "is": "a minimum", "energy_eV": -0.58, "lengths_Å": {"N106–Si82": 3.96, "Ga105–F102": 2.76, "Ga105–N106": 1.82, "F102–Si82": 1.57}, "bonded_neighbours_Å": {"Si82": "F102 1.57, O86 1.60, O80 1.61, O58 1.61", "F102": "Si82 1.57", "Ga105": "N124 1.82, N115 1.82, N106 1.82", "N106": "C107 1.44, C108 1.44, Ga105 1.82"}, "bader_charges_e": {"Si82": 3.37, "F102": -0.87, "Ga105": 1.68, "N106": -1.27, "sum over the atoms from the gas": 0.05}, "gap_eV": {"r²SCAN+rVV10": 2.45, "HSE06-D3(BJ)": 3.38}, "dipole_e_Å": -1.08}, {"state": "saddle 1", "is": "a saddle", "energy_eV": -0.38, "lengths_Å": {"N106–Si82": 2.72, "Ga105–F102": 2.45, "Ga105–N106": 1.88, "F102–Si82": 1.6}, "angles_deg": {"Ga105–N106–Si82": 96, "F102–Si82–N106": 71, "N106–Ga105–F102": 75, "Si82–F102–Ga105": 116}, "imaginary_wavenumber_per_cm": 82, "bonded_neighbours_Å": {"Si82": "F102 1.60, O86 1.61, O80 1.62, O58 1.65", "F102": "Si82 1.60", "Ga105": "N124 1.81, N115 1.82, N106 1.88", "N106": "C107 1.46, C108 1.46, Ga105 1.88"}, "bader_charges_e": {"Si82": 3.36, "F102": -0.89, "Ga105": 1.69, "N106": -1.22}, "gap_eV": {"r²SCAN+rVV10": 2.81, "HSE06-D3(BJ)": 3.74}, "dipole_e_Å": -0.73}, {"state": "intermediate 1", "is": "a minimum", "energy_eV": -0.69, "lengths_Å": {"N106–Si82": 1.94, "Ga105–F102": 2.1, "Ga105–N106": 1.99, "F102–Si82": 1.74}, "bonded_neighbours_Å": {"Si82": "O80 1.64, O86 1.67, O58 1.68, F102 1.74, N106 1.94", "F102": "Si82 1.74, Ga105 2.10", "Ga105": "N124 1.81, N115 1.81, N106 1.99, F102 2.10", "N106": "C107 1.48, C108 1.49, Si82 1.94, Ga105 1.99"}, "bader_charges_e": {"Si82": 3.33, "F102": -0.86, "Ga105": 1.73, "N106": -1.38}, "gap_eV": {"r²SCAN+rVV10": 3.24, "HSE06-D3(BJ)": 4.16}, "dipole_e_Å": -0.31}, {"state": "intermediate 2", "is": "a minimum", "energy_eV": -0.64, "lengths_Å": {"N106–Si82": 1.79, "Ga105–F102": 1.91, "Ga105–N106": 2.09, "F102–Si82": 2.73}, "other_bonds_since_the_reactants": "Si76–F102 formed"}, {"state": "saddle 2", "is": "a saddle", "energy_eV": -0.3, "lengths_Å": {"N106–Si82": 1.74, "Ga105–F102": 1.77, "Ga105–N106": 2.65, "F102–Si82": 4.18}, "angles_deg": {"Ga105–N106–Si82": 135, "F102–Si82–N106": 49, "N106–Ga105–F102": 96, "Si82–F102–Ga105": 74}, "imaginary_wavenumber_per_cm": 30, "bonded_neighbours_Å": {"Si82": "O80 1.62, O58 1.62, O86 1.63, N106 1.74", "F102": "Ga105 1.77", "Ga105": "F102 1.77, N115 1.82, N124 1.82", "N106": "C107 1.48, C108 1.48, Si82 1.74"}, "bader_charges_e": {"Si82": 3.32, "F102": -0.76, "Ga105": 1.79, "N106": -1.5}, "gap_eV": {"r²SCAN+rVV10": 2.88, "HSE06-D3(BJ)": 3.84}, "dipole_e_Å": -0.63}, {"state": "the path's end", "is": "a minimum", "energy_eV": -0.73, "lengths_Å": {"N106–Si82": 1.68, "Ga105–F102": 1.78, "Ga105–N106": 4.84, "F102–Si82": 6.48}, "bonded_neighbours_Å": {"Si82": "O80 1.63, O86 1.63, O58 1.63, N106 1.68", "F102": "Ga105 1.78", "Ga105": "F102 1.78, N115 1.80, N124 1.80", "N106": "C107 1.45, C108 1.46, Si82 1.68"}, "bader_charges_e": {"Si82": 3.32, "F102": -0.76, "Ga105": 1.77, "N106": -1.58}, "gap_eV": {"r²SCAN+rVV10": 3.4, "HSE06-D3(BJ)": 4.35}, "dipole_e_Å": -0.39}, {"state": "the surface after the step", "is": "a minimum", "lengths_Å": {"N106–Si82": 1.68}, "bonded_neighbours_Å": {"Si82": "O80 1.63, O86 1.63, O58 1.63, N106 1.68", "N106": "C107 1.46, C108 1.46, Si82 1.68"}, "bader_charges_e": {"Si82": 3.32, "N106": -1.59}, "gap_eV": {"r²SCAN+rVV10": 4.2, "HSE06-D3(BJ)": 5.19}, "band_edges_from_the_vacuum_eV": {"r²SCAN+rVV10": {"highest_filled": -6.08, "lowest_empty": -1.88}, "HSE06-D3(BJ)": {"highest_filled": -6.81, "lowest_empty": -1.61}}, "dipole_e_Å": -0.66}, {"state": "the leaving gas", "is": "a molecule of GaC₄H₁₂N₂F", "lengths_Å": {"Ga105–F102": 1.76}, "bonded_neighbours_Å": {"F102": "Ga105 1.76", "Ga105": "F102 1.76, N124 1.79, N115 1.79"}, "bader_charges_e": {"F102": -0.75, "Ga105": 1.75}, "homo_lumo_gap_eV": {"r²SCAN+rVV10": 4.15, "HSE06-D3(BJ)": 4.95}}]}, "structures": {"about": "Positions in Å of the reacting groups and the atoms that hold them, with the vacuum along +z. The minima and saddles are r²SCAN+rVV10's. The slab is periodic in its plane, so two bonded atoms may be printed a cell apart.", "the path's start": "O58 3.66 1.53 11.71; O80 2.19 3.58 12.38; Si82 3.50 2.73 12.78; O86 4.80 3.67 12.83; F102 3.28 2.12 14.21; Ga105 4.28 3.05 16.61; N106 4.29 4.79 16.06; C107 3.17 5.41 15.39; C108 5.50 5.58 16.00; H109 2.28 4.79 15.48; H110 3.37 5.57 14.32; H111 2.94 6.40 15.82; H112 6.29 5.13 16.60; H113 5.33 6.60 16.39; H114 5.88 5.70 14.97; N115 5.84 2.13 16.56; C116 6.09 0.95 17.35; C117 6.90 2.43 15.63; H118 5.29 0.79 18.07; H119 7.03 1.04 17.92; H120 6.18 0.05 16.72; H121 7.06 1.60 14.93; H122 7.86 2.62 16.13; H123 6.65 3.32 15.04; N124 2.78 2.32 17.32; C125 1.66 3.13 17.74; C126 2.42 0.94 17.08; H127 1.21 2.74 18.66; H128 0.85 3.16 16.98; H129 1.97 4.16 17.93; H130 2.04 0.46 17.99; H131 3.28 0.37 16.72; H132 1.63 0.86 16.31", "saddle 1": "O58 3.67 1.66 11.60; O80 2.18 3.58 12.45; Si82 3.49 2.72 12.84; O86 4.85 3.58 12.83; F102 3.21 1.65 14.01; Ga105 2.91 2.56 16.26; N106 3.51 4.01 15.24; C107 2.62 5.15 15.10; C108 4.85 4.48 15.60; H109 1.62 4.82 14.85; H110 2.97 5.80 14.28; H111 2.57 5.78 16.00; H112 5.55 3.65 15.69; H113 4.85 5.03 16.56; H114 5.23 5.17 14.84; N115 4.14 1.38 16.90; C116 3.87 0.58 18.08; C117 5.27 0.89 16.16; H118 3.00 0.97 18.62; H119 4.72 0.59 18.76; H120 3.67 -0.48 17.83; H121 5.12 -0.14 15.81; H122 6.19 0.89 16.78; H123 5.47 1.51 15.28; N124 1.17 2.33 16.72; C125 0.16 3.35 16.87; C126 0.65 1.00 16.96; H127 -0.31 3.30 17.87; H128 -0.65 3.23 16.13; H129 0.58 4.35 16.75; H130 0.29 0.88 17.99; H131 1.42 0.24 16.79; H132 -0.19 0.78 16.29", "saddle 2": "O58 3.64 1.36 11.92; O80 2.14 3.44 12.41; Si82 3.45 2.64 12.90; O86 4.75 3.61 12.77; F102 1.15 -0.23 14.89; Ga105 1.56 1.00 16.10; N106 3.34 2.26 14.60; C107 3.22 3.51 15.37; C108 4.56 1.53 15.02; H109 2.28 4.01 15.15; H110 4.06 4.20 15.18; H111 3.24 3.27 16.44; H112 4.58 0.53 14.59; H113 4.54 1.42 16.10; H114 5.48 2.07 14.74; N115 2.76 0.36 17.31; C116 3.13 1.05 18.52; C117 3.51 -0.85 17.08; H118 2.47 1.89 18.71; H119 4.17 1.43 18.49; H120 3.07 0.38 19.38; H121 3.39 -1.55 17.92; H122 4.60 -0.66 16.98; H123 3.17 -1.35 16.17; N124 0.28 2.24 16.45; C125 0.40 3.37 17.36; C126 -1.12 1.91 16.23; H127 -0.08 3.17 18.33; H128 -0.08 4.26 16.93; H129 1.45 3.62 17.55; H130 -1.65 1.76 17.18; H131 -1.21 0.98 15.65; H132 -1.64 2.70 15.67", "the path's end": "O58 3.70 1.47 11.83; O80 2.28 3.62 12.35; Si82 3.50 2.69 12.90; O86 4.86 3.59 12.85; F102 -1.76 -0.74 14.50; Ga105 -1.08 0.17 15.87; N106 3.10 2.14 14.43; C107 2.16 2.80 15.32; C108 3.95 1.19 15.13; H109 1.51 3.48 14.77; H110 2.67 3.37 16.10; H111 1.52 2.04 15.80; H112 4.65 0.71 14.45; H113 3.34 0.40 15.59; H114 4.53 1.68 15.92; N115 0.42 -0.58 16.54; C116 0.98 -0.22 17.82; C117 0.96 -1.81 16.00; H118 0.50 0.67 18.23; H119 2.06 -0.02 17.74; H120 0.86 -1.03 18.56; H121 0.78 -2.66 16.67; H122 2.05 -1.72 15.86; H123 0.50 -2.04 15.04; N124 -2.07 1.54 16.47; C125 -1.48 2.72 17.08; C126 -3.35 1.82 15.85; H127 -2.13 3.11 17.87; H128 -1.33 3.53 16.35; H129 -0.51 2.49 17.52; H130 -4.07 2.16 16.61; H131 -3.76 0.92 15.39; H132 -3.28 2.61 15.09"}, "notes_on_the_results": {"doubts": ["DFT also converged a saddle 0.22 eV lower, on a proposed path that it didn't follow. That may belong to only a part of the step or lead to a poorer product, or the barrier may be that much lower."]}, "run_times": ["search for a molecule's low forms with the learned potential OrbMol-v2, 2 runs (20 to 28 atoms): 96 to 105 s each on 8 vCPUs (AMD EPYC, Intel Xeon).", "search for the step's paths with the learned potential PET-MAD and D3(BJ) (132 atoms): 15,654 s on 16 vCPUs (AMD EPYC).", "r²SCAN+rVV10 relaxation, with the learned potential PET-MAD choosing the steps, 8 runs (104 to 132 atoms): 38 to 268 s each on 16 vCPUs (AMD EPYC, Intel Xeon).", "r²SCAN+rVV10 single point, with a search for lower electronic states, 14 runs (104 to 132 atoms): 60 to 238 s each on 16 vCPUs (AMD EPYC, AMD EPYC 9755, Intel Xeon).", "r²SCAN+rVV10 relaxation of a molecule in the DFT code, with the learned potential PET-MAD choosing the steps (28 atoms): 31 s on 16 vCPUs (AMD EPYC).", "r²SCAN+rVV10 single point of a molecule in the DFT code, with a search for lower electronic states, 3 runs (20 to 28 atoms): 36 to 55 s each on 16 vCPUs (AMD EPYC, Intel Xeon).", "r²SCAN+rVV10 search for saddles and their ends in the DFT code, with the learned potential PET-MAD choosing the steps (132 atoms): 1,791 s on 16 vCPUs (AMD EPYC).", "r²SCAN+rVV10 relaxation of a molecule in the DFT code, with the learned potential PET-MAD choosing the steps, 2 runs (20 atoms): 36 to 160 s each on 8 vCPUs (AMD EPYC).", "r²SCAN+rVV10 single point of a molecule in the DFT code, with a search for lower electronic states, 2 runs (20 atoms): 37 to 72 s each on 8 vCPUs (AMD EPYC).", "rev-vdW-DF2 single point of a molecule in the DFT code, with a search for lower electronic states, 3 runs (20 to 28 atoms): 24 to 44 s each on 16 vCPUs (AMD EPYC, Intel Xeon).", "RPBE single point of a molecule in the DFT code, with a search for lower electronic states, 3 runs (20 to 28 atoms): 15 to 16 s each on 16 vCPUs (AMD EPYC).", "HSE06-D3(BJ) single point of a molecule in the DFT code, with a search for lower electronic states, 3 runs (20 to 28 atoms): 10 to 15 s each on one H200.", "ωB97M-V single point of a molecule in the DFT code, with a search for lower electronic states, 3 runs (20 to 28 atoms): 16 to 29 s each on one H200.", "rev-vdW-DF2 single point of a molecule in the DFT code, with a search for lower electronic states (20 atoms): 54 s on 8 vCPUs (AMD EPYC).", "RPBE single point of a molecule in the DFT code, with a search for lower electronic states (20 atoms): 32 s on 8 vCPUs (AMD EPYC).", "HSE06-D3(BJ) single point of a molecule in the DFT code, with a search for lower electronic states (20 atoms): 11 s on one H100.", "ωB97M-V single point of a molecule in the DFT code, with a search for lower electronic states (20 atoms): 18 s on one H100.", "rev-vdW-DF2 single point, with a search for lower electronic states, 2 runs (104 to 112 atoms): 32 to 157 s each on 16 vCPUs (AMD EPYC, Intel Xeon).", "RPBE single point, with a search for lower electronic states, 2 runs (104 to 112 atoms): 24 to 103 s each on 16 vCPUs (AMD EPYC, Intel Xeon).", "HSE06-D3(BJ) single point, with a search for lower electronic states, 2 runs (104 to 112 atoms): 127 to 244 s each on 16 vCPUs (AMD EPYC, Intel Xeon).", "ωB97M-V single point, with a search for lower electronic states, 2 runs (104 to 112 atoms): 360 to 1,272 s each on 16 vCPUs (AMD EPYC, Intel Xeon).", "rev-vdW-DF2 single points on 6 structures in the DFT code, with a search for lower electronic states (132 atoms): 518 s on 16 vCPUs (AMD EPYC 9755).", "RPBE single points on 6 structures in the DFT code, with a search for lower electronic states (132 atoms): 335 s on 16 vCPUs (Intel Xeon).", "HSE06-D3(BJ) single points on 6 structures in the DFT code, with a search for lower electronic states (132 atoms): 96 s on one H100.", "ωB97M-V single points on 6 structures in the DFT code, with a search for lower electronic states (132 atoms): 180 s on one H100.", "r²SCAN+rVV10 force constants by finite differences in the DFT code, 8 runs (28 to 132 atoms): 190 to 2,183 s each on 16 vCPUs (AMD EPYC, AMD EPYC 9755, Intel Xeon, Intel Xeon 6975P-C).", "r²SCAN+rVV10 force constants by finite differences in the DFT code (20 atoms): 223 s on 8 vCPUs (AMD EPYC).", "search for bound states with the learned potential PET-MAD and D3(BJ) (132 atoms): 349 s on 16 vCPUs (Intel Xeon).", "search for low forms with the learned potential PET-MAD and D3(BJ) (112 atoms): 1,387 s on 16 vCPUs (AMD EPYC).", "r²SCAN+rVV10 relaxation of a molecule in the DFT code, with the learned potential OrbMol-v2 choosing the steps, 2 runs (20 to 28 atoms): 26 to 39 s each on 16 vCPUs (AMD EPYC)."]}